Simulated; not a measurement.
{"formula": "GdIrSi", "space_group": "Pnma", "property": "magnetic ground state among collinear orders", "method": {"name": "r²SCAN", "program": "dft", "known_error": "On compounds whose moments are Gd's in our tests, it told rightly whether a magnet has a net moment or is an antiferromagnet in 74 of 88, and gave a net moment to 14 of the 68 antiferromagnets. Its competing phases and elements may have used one too. Put on one zero, their energies agreed within 0.13 meV per atom in nine of ten, but about one magnetic run in fifty ended in another state."}, "notes": ["The moments are spins alone, and a site's is that within a sphere whose radius is about 0.4 of its atom's shortest bond.", "The values with spin–orbit coupling rest on a further run, with no atom moved and the spins started along c. All the others leave it out.", "The polarisation is averaged over about 0.1 eV.", "r²SCAN can choose the wrong magnetic order in a metal."], "caution": "Some of these results are doubtful; see the notes after them.", "values": {"magnetic_order": "ferromagnetic", "kind_of_order_is_decided_in_this_method": false, "net_moment_μB_per_formula_unit": 7.2, "magnetisation_T": 1.54, "site_moments_μB": {"Gd": 7.08, "Ir": -0.04}, "spin_polarisation_at_fermi_level_percent": 14, "with_spin_orbit": {"sizes_of_spin_moments_μB": {"Gd": 7.04}, "net_spin_moment_μB_per_formula_unit": 7.14}, "without_it_on_the_same_k_points": {"sizes_of_spin_moments_μB": {"Gd": 7.07}, "net_spin_moment_μB_per_formula_unit": 7.18}, "list_of_orders": [{"order": "spins opposed in none of the Gd–Gd pairs at 3.39 Å, half at 3.65 Å and half at 7.16 Å", "energy_meV_per_magnetic_atom": -0.8}, {"order": "spins opposed in half of the Gd–Gd pairs at 3.39 Å, none at 3.65 Å and all at 7.16 Å", "energy_meV_per_magnetic_atom": -0.1}, {"order": "parallel spins", "energy_meV_per_magnetic_atom": 0}, {"order": "spins opposed in half of the Gd–Gd pairs at 3.39 Å, none at 3.65 Å and none at 7.16 Å", "energy_meV_per_magnetic_atom": 2.1}, {"order": "spins opposed in all of the Gd–Gd pairs at 3.39 Å, all at 3.65 Å and all at 7.16 Å", "energy_meV_per_magnetic_atom": 6.5}]}, "structure": {"cell": {"a": 7.021, "b": 4.288, "c": 7.24}, "sites": [["Gd", "4c", 0.0077, 0.25, 0.1808], ["Ir", "4c", 0.3498, 0.25, 0.9298], ["Si", "4c", 0.1962, 0.25, 0.61]], "relaxed_in": "r²SCAN", "starting_structure": "a calculated one from the Open Quantum Materials Database"}, "ground_state": {"method": "r²SCAN", "program": "dft", "energy_above_hull_meV_per_atom": 10}, "notes_on_the_results": {"notes": ["By their coarse meshes of k-points, the list's energies can be several meV off.", "Learned potentials relaxed some other structures of this formula and put them higher, and DFT didn't calculate them, so one may still be lower.", "The magnetic order is undecided, since the lowest states are too close to rank with confidence. One of them has opposed spins and no net moment, and the values are for another.", "This is the lowest state found from 14 collinear starts. The list's distances and energies, per Gd, are from rougher runs with fewer k-points, on the structure relaxed from parallel spins. With the two compared states relaxed and with the full k-points, the best other state lies 0.3 meV per Gd higher. The list leaves out further states, from +2.9 up."]}}